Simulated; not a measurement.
{"formula": "AgCd2AlO4", "space_group": "I-42m", "property": "point defect", "of": {"defect": "Sr on Ag's site"}, "method": {"name": "HSE06 supercell at one k-point, with the atoms held where r²SCAN left them after a search in PBEsol, and corrected for its size", "program": "VASP 6.6.1, with our DFT code for the band gap and the permittivities, and pydefect 0.10.1 for the correction"}, "notes": ["Charges from +1 to −1 were calculated, in a supercell of 64 atoms whose images lie 10.2 Å apart. There, at one mean-value k-point, away from Γ, VASP relaxed ten defect structures with PBEsol, and then, with r²SCAN, the best at each charge that the defect held. A relaxation stops, often at its first step in the second functional, once it is predicted to gain under 4 meV more in the first or 8 meV in the second, and that gain is counted. One that runs out of steps may have up to 50 meV left. The size correction (after Kumagai and Oba) uses a static permittivity of 9.7 to 19.1 by axis.", "Only the nearest neighbours are listed, so longer bonds may be left out.", "A shallow level's depth isn't the hybrid's own, since the model takes its mass and permittivity from the study in r²SCAN.", "The remaining notes are on the crystal's structure and ground state.", "r²SCAN puts Cu's and Ag's filled d levels too high, so such a compound's gap is typically 0.8 to 1.5 eV too narrow, and can close."], "caution": "Some of these results are doubtful; see the notes after them.", "values": {"host_band_gap_eV": 1.36, "stable_charges": [1, 0], "transition_levels": [{"charges": "+1/0", "above_valence_band_eV": 1.34, "below_conduction_band_eV": 0.02, "kind": "shallow donor"}]}, "structure": {"cell": {"a": 5.116, "c": 8.756}, "sites": [["Ag", "2a", 0, 0, 0], ["Cd", "4d", 0, 0.5, 0.25], ["Al", "2b", 0, 0, 0.5], ["O", "8i", 0.2011, 0.2011, 0.3854]], "relaxed_in": "r²SCAN", "starting_structure": "a calculated one from the Alexandria database"}, "ground_state": {"method": "r²SCAN", "program": "our DFT code", "energy_above_hull_meV_per_atom": 93, "magnetic_order": "none"}, "notes_on_the_results": {"notes": ["VASP then ran HSE06 on two of the defect's structures and on the perfect cell, with the atoms held. Those are the states that were stable in r²SCAN or might become so, and the hybrid hasn't tested any other charge. The valence-band top is the perfect cell's highest level, moved by r²SCAN's step from its k-point to the true top, and the gap of 1.4 eV is HSE06's by our DFT code.", "As the Fermi level rises through the gap, the defect's charge goes from +1 to 0. (+1/0) is shallow: no deeper state of its electron was found, and a hydrogen-like model with a calculated band mass of 0.24 free-electron masses binds it by roughly 0.022 eV. No negative state was found to be stable in the gap.", "Counting from the valence-band top, the study from r²SCAN's energies, in the same gap, has (+1/0) shallow, about 0.022 eV from the conduction-band bottom by a hydrogen-like model.", "At a charge of +1, it has 4 O at 2.41 Å, where Ag had 4 O at 2.38 Å.", "In HSE06 some of the charge is in a band at a charge of 0, so that state is left out.", "At a charge of −1 the extra electrons spread widely from each of the search's usual starting structures that settled in PBEsol, whose conduction band lies too low. So four distorted starting structures were relaxed again at a k-point where that band lies 0.90 eV higher. None gave a settled structure with those electrons localised in the gap. A DX centre isn't ruled out.", "These further numbers aren't settled. A state at a charge of 0 isn't counted, since some of the charge is in a band. If it is counted, then by HSE06's own states, at +1 and 0, (+1/0) lies 0.77 eV inside the conduction band. The energy of so spread an electron depends on the cell. At its one k-point, the perfect crystal's lowest empty level lies 0.80 eV above the conduction-band bottom, and the electron gains up to 0.14 eV by exchange with itself."], "on_the_method": {"known_error": "Twenty donors' levels were 0.13 eV from measured ones on average, but the eight deeper than 0.1 eV were 0.3 off and the worst 1.2."}}, "run_times": {"this_property": ["Our DFT code, r²SCAN single point (8 atoms, 75 k-points): 6 s on 4 vCPUs (AMD EPYC).", "Our DFT code, HSE06 single point with band energies (8 atoms, 147 k-points, bands at 2 k-points): 8.9 min on 16 vCPUs (AMD EPYC).", "Our DFT code, r²SCAN single point with band energies (8 atoms, 6×6×6 k-mesh, bands at 4 k-points): 7 s on 4 vCPUs (AMD EPYC).", "Our DFT code, r²SCAN DFPT Γ-point phonons, permittivity and Born charges with their ground state (8 atoms, 300 k-points, 9×9×9 k-mesh for the density and further k-points of its own for the field's response): 67 s on 16 vCPUs (AMD EPYC).", "Our DFT code, r²SCAN DFPT Γ-point phonons with their ground state (8 atoms, 12×12×12 k-mesh): 79 s on 16 vCPUs (AMD EPYC).", "pydefect, finite-size charge corrections, 10 runs: 2 to 3 s each on 4 vCPUs (AMD EPYC), summing to 24 s.", "Its runs, timed or not, include those on the perfect crystal, and the semilocal search for the defect's structures."]}}